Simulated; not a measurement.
{"formula": "C10H10O2S2", "space_group": "P2_1", "property": "relaxed structure and formation energy", "method": {"name": "r²SCAN+rVV10", "program": "dft", "known_error": "On molecular and organic crystals with hydrogen in our tests, none with a Hubbard U, it put 14 formation energies 0.1 eV per atom below their measured enthalpies, and made volumes 5% too small, on average. Its competing phases and elements may have used any of our builds. Put on one zero, their energies agreed within 0.13 meV per atom in nine of ten, but about one magnetic run in fifty ended in another state."}, "notes": ["The hull is built from a list of measured and predicted phases of these elements, in the same method. Most of those were relaxed by a learned potential and then loosely by DFT, which in a few left the potential's cell as it was.", "The formation energy leaves out zero-point energy, which matters with so much hydrogen.", "The cohesive energy is relative to free atoms, and not to free molecules.", "An organic compound can lie far above the hull and still keep, since its bonds change only over high barriers.", "The groups are judged by their atoms' distances, and leave out bonds to metals.", "A label such as C1 counts that element's sites, in the structure's order.", "The formation energy is relative to graphite, H₂ molecules, O₂ molecules and orthorhombic S₈.", "Our list of phases has no other structure of this formula, so none was compared.", "In a crystal of molecules, the gap in r²SCAN+rVV10 was typically 35 to 45% narrower than by G₀W₀ in our tests."], "structure": {"cell": {"a": 5.843, "b": 9.802, "c": 8.36, "beta": 97.78}, "sites": [["C", "2a", 0.0147, 0, 0.1832], ["C", "2a", 0.0228, 0.4398, 0.9697], ["C", "2a", 0.1296, 0.8432, 0.9852], ["C", "2a", 0.1082, 0.1364, 0.6898], ["C", "2a", 0.2064, 0.9668, 0.2923], ["C", "2a", 0.321, 0.8086, 0.0957], ["C", "2a", 0.3219, 0.2164, 0.7377], ["C", "2a", 0.3641, 0.87, 0.2498], ["C", "2a", 0.4292, 0.3151, 0.6587], ["C", "2a", 0.4583, 0.799, 0.6529], ["H", "2a", -0.0232, 0.1642, 0.7653], ["H", "2a", 0.037, 0.1547, 0.5652], ["H", "2a", 0.0964, 0.7958, 0.8673], ["H", "2a", 0.1083, 0.5732, 0.7815], ["H", "2a", 0.1399, 0.0274, 0.7079], ["H", "2a", 0.1731, 0.468, 0.054], ["H", "2a", 0.2338, 0.0154, 0.4095], ["H", "2a", 0.2839, 0.8252, 0.5979], ["H", "2a", 0.4818, 0.6888, 0.6567], ["H", "2a", 0.5038, 0.3442, 0.227], ["O", "2a", 0.1139, 0.3167, 0.4008], ["O", "2a", 0.3684, 0.518, 0.4584], ["S", "2a", 0.3395, 0.3714, 0.4611], ["S", "2a", 0.4696, 0.1875, 0.9289]], "relaxed_in": "r²SCAN+rVV10", "before_relaxation": {"source": "a measured one from the Crystallography Open Database", "space_group": "P2_1", "cell": {"a": 5.823, "b": 10.44, "c": 8.622, "beta": 99.57}, "sites": [["C", "2a", 0.0054, 0, 0.1664], ["C", "2a", 0.0331, 0.4435, 0.9795], ["C", "2a", 0.1169, 0.8523, 0.9804], ["C", "2a", 0.1225, 0.1469, 0.6919], ["C", "2a", 0.1984, 0.9678, 0.2783], ["C", "2a", 0.308, 0.8177, 0.091], ["C", "2a", 0.3357, 0.2264, 0.7407], ["C", "2a", 0.3523, 0.8746, 0.2406], ["C", "2a", 0.4391, 0.3193, 0.666], ["C", "2a", 0.4619, 0.7941, 0.6374], ["H", "2a", 0.0035, 0.173, 0.7501], ["H", "2a", 0.0677, 0.1585, 0.5814], ["H", "2a", 0.0909, 0.8146, 0.8813], ["H", "2a", 0.0993, 0.5609, 0.8089], ["H", "2a", 0.1592, 0.0583, 0.7127], ["H", "2a", 0.1625, 0.4673, 0.0522], ["H", "2a", 0.224, 0.0075, 0.3762], ["H", "2a", 0.3058, 0.8215, 0.5975], ["H", "2a", 0.4722, 0.7028, 0.6273], ["H", "2a", 0.4985, 0.3176, 0.2538], ["O", "2a", 0.115, 0.3175, 0.4153], ["O", "2a", 0.3731, 0.504, 0.4611], ["S", "2a", 0.3433, 0.3683, 0.4708], ["S", "2a", 0.4856, 0.2015, 0.9292]]}}, "values": {"formation_energy_eV_per_atom": -0.169, "energy_above_hull_meV_per_atom": 179, "cohesive_energy_eV_per_atom": 4.85, "band_gap_eV": 3.53, "gap_is_direct": false, "least_direct_gap_eV": 3.68, "density_g_per_cm3": 1.58, "volume_Å3_per_atom": 9.88, "magnetic_order": "none", "covalent_groups_of_non_metals_per_formula_unit": {"C10H10O2S2": 1}, "dimensions_of_bonding": 0, "is_polar": true, "nearest_neighbours_Å": {"C–H": 1.08, "C–C": 1.37, "O–S": 1.45, "C–S": 1.73}, "neighbours": {"C1, C2, C3 and C5": "1 H at 1.08 Å and 2 C at 1.38 to 1.40 Å (C–C–C 118 to 121°)", "C4": "3 H (1 at 1.08 and 2 at 1.09 Å) and 1 C at 1.48 Å", "C6, C7 and C9": "2 C at 1.37 to 1.48 Å (114 to 132° apart) and 1 S at 1.73 to 1.75 Å", "C8": "3 C (1 at 1.40, 1 at 1.41 and 1 at 1.44 Å)", "C10": "3 H at 1.09 Å and 1 S at 1.76 Å", "H1, H2, H3, H4, H5, H6, H7, H8, H9 and H10": "1 C at 1.08 to 1.09 Å", "O1 and O2": "1 S at 1.45 Å", "S1": "2 O at 1.45 Å (118° apart) and 2 C at 1.75 and 1.76 Å", "S2": "2 C at 1.73 and 1.74 Å (93° apart)"}, "lowest_mixture_of_other_formulas": [{"formula": "C", "share_of_atoms": 0.354}, {"formula": "CH4", "space_group": "I-43m", "share_of_atoms": 0.312, "formation_energy_eV_per_atom": -0.258, "structure_is_from": "the Materials Project"}, {"formula": "H2O", "space_group": "R-3", "share_of_atoms": 0.25, "formation_energy_eV_per_atom": -1.067, "structure_is_from": "the Materials Project"}, {"formula": "S", "share_of_atoms": 0.083}], "energy_above_that_mixture_meV_per_atom": 179}, "measured": ["Measured at an unlisted temperature: a = 5.823 Å, b = 10.440 Å, c = 8.622 Å and β = 99.57° (Parvez et al., Acta Crystallographica C, 2000; COD 2010885). The relaxed volume is 8.2% smaller. In the measured cell, the relaxed fractional coordinates put every atom but H within 0.19 Å of its measured place, and every H within 0.40 Å. A measured place of H is often rough, above all where it was found with X-rays, which hardly see H and put it too near the atom that it is bonded to.", "Measured: volume 10.77 Å³/atom (293 K, diffraction)."], "notes_on_the_results": {"notes": ["DFT reaches this structure both by itself and after a learned potential has taken the relaxation's first steps. No distortion of lower symmetry was looked for, except any that an order of spins or orbitals brings, so the crystal may be unstable against one.", "Its volume ends 8% smaller and its cell's b ends 6% shorter than in the measured structure from which it began. The calculation leaves out thermal and zero-point expansion.", "The strongest bonds, judged by their lengths, form separate C₁₀H₁₀O₂S₂ groups, and the shortest contact between those is H–H at 2.30 Å. Between atoms other than H it is C–O at 3.11 Å.", "No moments survive from a start with parallel spins.", "The band gap is indirect, from the zone-boundary point k = (0.5, 0, −0.5) to a point near k = (0.15, 0, −0.3). The least direct gap lies at a point near k = (0.4, 0, −0.5). Here k is in the reciprocal axes of the conventional cell."]}, "run_times": {"relaxation_and_ground_state": ["The learned potential PET-MAD, first guess at the structure, which DFT may not use (48 atoms): 50 s on 4 vCPUs (AMD EPYC).", "r²SCAN+rVV10 single point, 2 runs (48 atoms, 20 k-points, spin-polarised): 16 to 19 s each on 16 vCPUs (Intel Xeon).", "r²SCAN+rVV10 relaxation, 5 runs (48 atoms): from 16 s (24 k-points, 2 steps) to 54 s (12 k-points, 10 steps) on 16 vCPUs (Intel Xeon), summing to 3.1 min.", "r²SCAN+rVV10 single point with band energies, 3 runs (48 atoms, 24 k-points): from 18 s (bands at 10 k-points) to 39 s (bands at 77 k-points) on 16 vCPUs (Intel Xeon), summing to 81 s.", "Together these used 83 vCPU-minutes."]}}